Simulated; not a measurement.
{"subject": "A step of wet etching: the Si–O bond of Si(OH)₂–O in the ring Si(OH)₂O(SiH₂O), attacked in water by HF with H₃PO₄, with 3 further water molecules", "context": "The cluster is a free molecule that stands for one site of strained SiO₂, with no lattice to hold it. The etchant is met in hot phosphoric acid with a fluoride. Clusters and etchants are crossed systematically, so this needn't be a workable etch, and one step's rate isn't a film's etch rate.", "cluster_smiles": "O[Si:1]1(O)O[SiH2][O:2]1", "etchant_smiles": "[FH:3].OP(O)(O)=O", "numbered_atoms": "1 is the centre, 2 leaves it, and 3 or an atom like it attacks. Protons on N, O, S and halogens are free to move, so the names are of the starting forms.", "total_charge": 0, "method": {"search": "A learned potential (OrbMol-v2), with a correction for the solvent that we fitted to DFT, searched at random for the complexes, intermediates and saddles, with protons passing directly or by way of the other molecules. It kept only paths on which the named etchant breaks the named bond, though a water may bind the centre too, and which leave the cluster's other bonds whole. So an attack by another of the molecules, on another bond or on a capping group may be faster. Most of that search ran on a quicker network that we taught to copy the potential, which then refined the lowest. All structures are closed shells, so no path by way of radicals, or of the solid's own electrons and holes, was searched.", "structures_and_vibrations": "B3LYP-D4 in PySCF, in a C-PCM continuum of water with SMD's radii (but at least 2 Å for metals), then converged the lowest candidates, followed each saddle downhill to both its ends by relaxations in short steps, and gave the vibrations, by differences of its forces. Its basis is def2-SVP on H to F, and def2-TZVP on heavier atoms without the main groups' f functions, with diffuse functions on N, chalcogens and halogens. Every structure, vibration and energy here is from DFT or beyond. ", "energies": "Final energies are single points by PySCF, in the def2-TZVPD basis with density fitting, in SMD's continuum of water at 25 °C, with SMD18's radii for Br and I and at least 2 Å for each metal. Elements past Kr have def2's scalar-relativistic core potentials, and there is no other relativity, no spin–orbit coupling and no counterpoise correction. The second continuum is C-PCM, with 1.2 times the van der Waals radii (1.32 Å for H, and at least 2.4 Å for metals) and no surface tensions. The values in a vacuum are on the same structures. There most ions with two or more negative charges don't bind their last electrons, which only the basis holds in. CCSD(T) is a composite estimate of its basis limit in a vacuum, with ωB97M-V's solvation energy added: Hartree–Fock in quadruple zeta, MP2's correlation extrapolated from triple and quadruple zeta (both by PySCF), and Psi4's DLPNO-CCSD(T) less its local MP2 in triple zeta, with its normal cut-offs, but for a tight one on pairs and looser ones on triples. The bases are jun-cc-pV(n+d)Z for H, B to F and Al to Cl, cc-pwCVnZ for the d block, and aug-cc-pwCVnZ less its highest diffuse shell for the heavier p block, with core potentials from Cu on. The d block's outer cores and the heavier p block's d shells are correlated, and other cores are frozen. On 14 small reactions of ours, the local approximation was 0.014 eV (0.6% of their mean size) from canonical CCSD(T) on average, and at most 0.04 eV (3%), and bound every complex a little too weakly.", "charges_and_bond_orders": "Charges, Wiberg's bond orders (both in intrinsic atomic orbitals) and frontier levels are ωB97M-V's in SMD. Atoms are numbered by their lines in that point's own structure, and angles are in degrees.", "free_energies": "A free energy adds to each method's energy the zero-point and thermal terms of a rigid rotor and harmonic oscillator, with Grimme's free-rotor entropy for soft modes, at 1 mol/L. Each state is the lowest arrangement that was found for it, with no symmetry number or entropy of conformers, so values are for one bond. Changes of conformer and of hydrogen bonds, the moves of protons away from an intermediate's centre or within the reactants' and products' complexes, and a metal's uptake of water are all taken to be fast.", "barriers_and_rates": "The barrier is the largest rise in free energy along the path, from the separate reactants, their complex, or any intermediate that is reached before that rise's top. B3LYP-D4, with estimated thermal terms, judges which minima off the path are so reached. But where such a minimum seemed deep enough to raise the barrier, and its way in lay within about 30 kJ/mol of that top, ωB97M-V at 25 °C settles it for all methods. Every method's barrier is along the path that is lowest by ωB97M-V, which needn't be its own lowest. Rates are Eyring's, with no tunnelling or recrossing. The continuum is that of pure water at 25 °C at every temperature, which is a rough stand-in for a hot or concentrated bath, and its own entropy is counted in the energy. Bringing molecules together costs a gas's entropy here, so a barrier from the separate reactants probably grows too fast with temperature, by roughly 15 kJ/mol in 100 K, and these rates give no reliable activation energy."}, "known_errors": "These calculations missed their check against measurements, in every method. On 31 measured rates of molecules in water, ωB97M-V's barriers are 13 kJ/mol (17%) off on average, which is over a hundredfold in rate. It orders 49 of 53 clearly different pairs of molecules' rates rightly, but its differences are about as far off as the measured ones are large. Against 19 etch rates of Si, Ge and their compounds, each taken as one site's barrier, it's 27 kJ/mol (30%) off, and orders only 16 of 21 clear pairs rightly, so it doesn't predict selectivities. Its 22 activation energies are 30 kJ/mol (51%) too low on average. No molecule tested an oxidation, fluoride's attack on Si, or any bond of Si or Ge but Si–O, and nothing tested HfO₂, ZrO₂, a low-k film or any III–V compound but AlN. For Si–O bonds, ωB97M-V's barriers are 13 kJ/mol (19%) too high on average for four methylsiloxanes with H₃O⁺ and OH⁻, but 30 (30%) too low against six etch rates of silica. In our own tests, three new searches in place of the one, with an earlier and less thorough way of following them up, moved 102 barriers by 4 kJ/mol (6%) on average, 13 of them by over 10, and by at most 26. Converging and vibrating the structures again in a triple-zeta basis on every atom moved 21 smaller cases' barriers by 1.2 kJ/mol (1.4%) on average, and by at most 4. The forces leave out the grid's response. Adding it, on a finer grid, moved 34 structures' free energies by 0.3 kJ/mol on average (0.4% of a typical barrier), and by at most 3.", "separate_reactants": {"about": "The zero of every level is the cluster alone at 1 mol/L, and the etchant together with its waters at 1 mol/L, each in the continuum. That leaves out the coming together of HF and H₃PO₄ from a dilute bath, whose free energy is +3 kJ/mol by ωB97M-V at 1 mol/L, from three waters round each.", "cluster": {"centre": "Si2", "centre's_charge": 1.96, "centre's_neighbours": [{"atoms": "Si2–O6", "group": "O(Si), which leaves", "length_ang": 1.675, "bond_order": 0.67, "charge": -1.05, "hydrogen_bonds_accepted": 0}, {"atoms": "Si2–O1", "group": "OH", "length_ang": 1.617, "bond_order": 0.8, "charge": -0.89, "hydrogen_bonds_accepted": 0, "angle_from_the_leaving_atom": 117}, {"atoms": "Si2–O3", "group": "OH", "length_ang": 1.615, "bond_order": 0.79, "charge": -0.9, "hydrogen_bonds_accepted": 0, "angle_from_the_leaving_atom": 112}, {"atoms": "Si2–O4", "group": "O(Si)", "length_ang": 1.676, "bond_order": 0.67, "charge": -1.05, "hydrogen_bonds_accepted": 0, "angle_from_the_leaving_atom": 89}], "highest_filled_eV": -11.445, "lowest_empty_eV": 0.662}, "etchant_with_its_waters": {"molecules": "H₃PO₄ + HF + 3 H₂O", "highest_filled_eV": -11.449}}, "mechanism": "associative: the centre takes a new group, and the bond breaks afterwards", "lowest_path_found": [{"point": "the reactants' complex", "molecules": "Si₂H₄O₄ + H₃PO₄ + HF + 3 H₂O", "free_energy_at_25_C_kJ_per_mol": {"ωB97M-V": 16.1, "PBE0-D3(BJ)": 7.6, "r²SCAN-D4": 7.8, "LC-ωPBE-D3(BJ)": 12.7, "ωB97M-V in C-PCM": 11.1}, "energy_without_thermal_terms_by_ωB97M-V_kJ_per_mol": -36.0, "centre": "Si2", "centre's_charge": 1.93, "centre's_neighbours": [{"atoms": "Si2–O6", "group": "O(Si), which leaves", "length_ang": 1.698, "bond_order": 0.61, "charge": -1.01, "hydrogen_bonds_accepted": 1}, {"atoms": "Si2–O1", "group": "OH", "length_ang": 1.611, "bond_order": 0.8, "charge": -0.9, "hydrogen_bonds_accepted": 1, "angle_from_the_leaving_atom": 112}, {"atoms": "Si2–O3", "group": "OH", "length_ang": 1.611, "bond_order": 0.82, "charge": -0.9, "hydrogen_bonds_accepted": 0, "angle_from_the_leaving_atom": 114}, {"atoms": "Si2–O4", "group": "O(Si)", "length_ang": 1.666, "bond_order": 0.69, "charge": -1.04, "hydrogen_bonds_accepted": 0, "angle_from_the_leaving_atom": 88}], "imaginary_modes_counted_as_real_per_cm": ["18i"]}, {"point": "saddle 1", "what": "Between the two ends of its descents, Si2–F7 forms and H20 moves from F7 to O12.", "unstable_mode_per_cm": "184i", "that_mode_mostly_changes": ["Si2–F7", "O12–H20", "F7–H20"], "free_energy_at_25_C_kJ_per_mol": {"ωB97M-V": 22.3, "PBE0-D3(BJ)": 21.3, "r²SCAN-D4": 13.6, "LC-ωPBE-D3(BJ)": 22.4, "ωB97M-V in C-PCM": 22.9}, "energy_without_thermal_terms_by_ωB97M-V_kJ_per_mol": -33.9, "centre": "Si2", "centre's_charge": 1.9, "centre's_neighbours": [{"atoms": "Si2–O6", "group": "O(Si), which leaves", "length_ang": 1.71, "bond_order": 0.62, "charge": -1.0, "hydrogen_bonds_accepted": 1}, {"atoms": "Si2–O1", "group": "OH", "length_ang": 1.624, "bond_order": 0.78, "charge": -0.89, "hydrogen_bonds_accepted": 1, "angle_from_the_leaving_atom": 116}, {"atoms": "Si2–O3", "group": "OH", "length_ang": 1.628, "bond_order": 0.78, "charge": -0.89, "hydrogen_bonds_accepted": 0, "angle_from_the_leaving_atom": 120}, {"atoms": "Si2–O4", "group": "O(Si)", "length_ang": 1.709, "bond_order": 0.62, "charge": -1.05, "hydrogen_bonds_accepted": 0, "angle_from_the_leaving_atom": 86}, {"atoms": "Si2–F7", "group": "FH", "length_ang": 2.237, "bond_order": 0.19, "charge": -0.54, "hydrogen_bonds_accepted": 0, "angle_from_the_leaving_atom": 82}], "other_changing_bonds": [{"atoms": "F7–H20", "length_ang": 1.093, "bond_order": 0.45}, {"atoms": "O12–H20", "length_ang": 1.26, "bond_order": 0.36}], "other_imaginary_modes_counted_as_real_per_cm": ["66i"]}, {"point": "intermediate 1", "what": "an adduct", "molecules": "Si₂H₄O₄F⁻ + H₃PO₄ + H₃O⁺ + 2 H₂O", "free_energy_at_25_C_kJ_per_mol": {"ωB97M-V": -17.9, "PBE0-D3(BJ)": -22.6, "r²SCAN-D4": -29.2, "LC-ωPBE-D3(BJ)": -20.1, "ωB97M-V in C-PCM": -16.2}, "energy_without_thermal_terms_by_ωB97M-V_kJ_per_mol": -87.0, "centre": "Si2", "centre's_charge": 1.91, "centre's_neighbours": [{"atoms": "Si2–O6", "group": "O(Si), which leaves", "length_ang": 1.911, "bond_order": 0.41, "charge": -1.01, "hydrogen_bonds_accepted": 1}, {"atoms": "Si2–O1", "group": "OH", "length_ang": 1.673, "bond_order": 0.69, "charge": -0.87, "hydrogen_bonds_accepted": 1, "angle_from_the_leaving_atom": 90}, {"atoms": "Si2–O3", "group": "OH", "length_ang": 1.669, "bond_order": 0.68, "charge": -0.86, "hydrogen_bonds_accepted": 1, "angle_from_the_leaving_atom": 89}, {"atoms": "Si2–O4", "group": "O(Si)", "length_ang": 1.697, "bond_order": 0.66, "charge": -1.05, "hydrogen_bonds_accepted": 0, "angle_from_the_leaving_atom": 80}, {"atoms": "Si2–F7", "group": "F", "length_ang": 1.671, "bond_order": 0.54, "charge": -0.63, "hydrogen_bonds_accepted": 0, "angle_from_the_leaving_atom": 175}]}, {"point": "saddle 2", "what": "Between the two ends of its descents, Si2–O6 breaks and H22 moves from O10 to O6.", "unstable_mode_per_cm": "403i", "that_mode_mostly_changes": ["O6–H22", "O10–H22"], "free_energy_at_25_C_kJ_per_mol": {"ωB97M-V": -21.3, "PBE0-D3(BJ)": -27.1, "r²SCAN-D4": -34.3, "LC-ωPBE-D3(BJ)": -23.9, "ωB97M-V in C-PCM": -19.3}, "energy_without_thermal_terms_by_ωB97M-V_kJ_per_mol": -83.9, "note": "By ωB97M-V, with the thermal terms, it lies under a neighbouring minimum, and so is no barrier from that side.", "centre": "Si2", "centre's_charge": 1.92, "centre's_neighbours": [{"atoms": "Si2–O6", "group": "O(Si), which leaves", "length_ang": 1.987, "bond_order": 0.35, "charge": -0.97, "hydrogen_bonds_accepted": 1}, {"atoms": "Si2–O1", "group": "OH", "length_ang": 1.666, "bond_order": 0.7, "charge": -0.87, "hydrogen_bonds_accepted": 1, "angle_from_the_leaving_atom": 89}, {"atoms": "Si2–O3", "group": "OH", "length_ang": 1.66, "bond_order": 0.69, "charge": -0.86, "hydrogen_bonds_accepted": 1, "angle_from_the_leaving_atom": 88}, {"atoms": "Si2–O4", "group": "O(Si)", "length_ang": 1.685, "bond_order": 0.68, "charge": -1.04, "hydrogen_bonds_accepted": 0, "angle_from_the_leaving_atom": 79}, {"atoms": "Si2–F7", "group": "F", "length_ang": 1.66, "bond_order": 0.55, "charge": -0.62, "hydrogen_bonds_accepted": 0, "angle_from_the_leaving_atom": 174}], "other_changing_bonds": [{"atoms": "O6–H22", "length_ang": 1.265, "bond_order": 0.35}, {"atoms": "O10–H22", "length_ang": 1.145, "bond_order": 0.48}]}, {"point": "the products' complex", "molecules": "Si₂H₅O₄F + H₃PO₄ + 3 H₂O", "free_energy_at_25_C_kJ_per_mol": {"ωB97M-V": -96.3, "PBE0-D3(BJ)": -99.0, "r²SCAN-D4": -104.3, "LC-ωPBE-D3(BJ)": -93.9, "ωB97M-V in C-PCM": -97.0}, "energy_without_thermal_terms_by_ωB97M-V_kJ_per_mol": -161.6, "centre": "Si2", "centre's_charge": 2.0, "centre's_neighbours": [{"atoms": "Si2–O6", "group": "OH(Si), which leaves", "length_ang": 3.777, "bond_order": 0, "charge": -0.91, "hydrogen_bonds_accepted": 1}, {"atoms": "Si2–O1", "group": "OH", "length_ang": 1.621, "bond_order": 0.78, "charge": -0.92, "hydrogen_bonds_accepted": 0}, {"atoms": "Si2–O3", "group": "OH", "length_ang": 1.62, "bond_order": 0.77, "charge": -0.92, "hydrogen_bonds_accepted": 1}, {"atoms": "Si2–O4", "group": "O(Si)", "length_ang": 1.612, "bond_order": 0.74, "charge": -1.02, "hydrogen_bonds_accepted": 0}, {"atoms": "Si2–F7", "group": "F", "length_ang": 1.608, "bond_order": 0.62, "charge": -0.59, "hydrogen_bonds_accepted": 0}], "imaginary_modes_counted_as_real_per_cm": ["5i"]}], "barrier": {"at_25_C_kJ_per_mol": {"ωB97M-V": 22.3, "PBE0-D3(BJ)": 21.3, "r²SCAN-D4": 13.6, "LC-ωPBE-D3(BJ)": 22.4, "ωB97M-V in C-PCM": 22.9}, "range_over_the_methods_kJ_per_mol": 9.3, "that_range_as_percent_of_ωB97M-V's_barrier": 42, "by_ωB97M-V_it_runs": "from the separate reactants to saddle 1", "its_parts_by_ωB97M-V_kJ_per_mol": {"energy_in_a_vacuum": -97.6, "the_continuum": 63.7, "zero_point_energy": 1.6, "thermal_enthalpy": -0.7, "minus_T_times_entropy": 55.4}, "the_same_rise_by_the_structures'_B3LYP-D4_kJ_per_mol": 16.2}, "rates": [{"celsius": 25, "barrier_by_ωB97M-V_kJ_per_mol": 22.3, "log10_of_the_rate_per_second_with_1_mol_per_L_of_etchant_with_its_parts_together": {"ωB97M-V": 8.9, "PBE0-D3(BJ)": 9.1, "r²SCAN-D4": 10.4, "LC-ωPBE-D3(BJ)": 8.9, "ωB97M-V in C-PCM": 8.8}}, {"celsius": 80, "barrier_by_ωB97M-V_kJ_per_mol": 33.0, "log10_of_the_rate_per_second_with_1_mol_per_L_of_etchant_with_its_parts_together": {"ωB97M-V": 8.0, "PBE0-D3(BJ)": 8.1, "r²SCAN-D4": 9.3, "LC-ωPBE-D3(BJ)": 8.0, "ωB97M-V in C-PCM": 7.9}}, {"celsius": 160, "barrier_by_ωB97M-V_kJ_per_mol": 48.7, "log10_of_the_rate_per_second_with_1_mol_per_L_of_etchant_with_its_parts_together": {"ωB97M-V": 7.1, "PBE0-D3(BJ)": 7.2, "r²SCAN-D4": 8.1, "LC-ωPBE-D3(BJ)": 7.1, "ωB97M-V in C-PCM": 7.0}}], "ways_into_side_wells": [{"from": "the reactants' complex", "to": "an adduct", "point": "saddle 3", "what": "Between the two ends of its descents, Si2–O12 forms and H20 moves from F7 to O15.", "unstable_mode_per_cm": "16i", "that_mode_mostly_changes": ["Si2–O12"], "free_energy_at_25_C_kJ_per_mol": {"ωB97M-V": 31.3, "PBE0-D3(BJ)": 34.0, "r²SCAN-D4": 29.4, "LC-ωPBE-D3(BJ)": 33.8, "ωB97M-V in C-PCM": 33.8}, "energy_without_thermal_terms_by_ωB97M-V_kJ_per_mol": -26.3, "centre": "Si2", "centre's_charge": 1.91, "centre's_neighbours": [{"atoms": "Si2–O6", "group": "O(Si), which leaves", "length_ang": 1.692, "bond_order": 0.65, "charge": -1.05, "hydrogen_bonds_accepted": 0}, {"atoms": "Si2–O1", "group": "OH", "length_ang": 1.612, "bond_order": 0.81, "charge": -0.91, "hydrogen_bonds_accepted": 0, "angle_from_the_leaving_atom": 108}, {"atoms": "Si2–O3", "group": "OH", "length_ang": 1.626, "bond_order": 0.78, "charge": -0.9, "hydrogen_bonds_accepted": 0, "angle_from_the_leaving_atom": 106}, {"atoms": "Si2–O4", "group": "O(Si)", "length_ang": 1.695, "bond_order": 0.63, "charge": -1.01, "hydrogen_bonds_accepted": 1, "angle_from_the_leaving_atom": 87}, {"atoms": "Si2–O12", "group": "O(P)", "length_ang": 2.652, "bond_order": 0.1, "charge": -1.04, "hydrogen_bonds_accepted": 0, "angle_from_the_leaving_atom": 166}], "other_changing_bonds": [{"atoms": "F7–H20", "length_ang": 1.052, "bond_order": 0.51}, {"atoms": "O15–H20", "length_ang": 1.343, "bond_order": 0.31}], "other_imaginary_modes_counted_as_real_per_cm": ["76i"]}, {"from": "intermediate 1", "to": "an adduct", "point": "saddle 4", "what": "Between the two ends of its descents, H25 moves from O13 to O1.", "unstable_mode_per_cm": "408i", "that_mode_mostly_changes": ["O13–H25", "O1–H25"], "free_energy_at_25_C_kJ_per_mol": {"ωB97M-V": -12.9, "PBE0-D3(BJ)": -19.4, "r²SCAN-D4": -26.3, "LC-ωPBE-D3(BJ)": -16.2, "ωB97M-V in C-PCM": -13.5}, "energy_without_thermal_terms_by_ωB97M-V_kJ_per_mol": -76.4, "centre": "Si2", "centre's_charge": 1.92, "centre's_neighbours": [{"atoms": "Si2–O6", "group": "O(Si), which leaves", "length_ang": 1.844, "bond_order": 0.46, "charge": -1.0, "hydrogen_bonds_accepted": 1}, {"atoms": "Si2–O1", "group": "OH₂", "length_ang": 1.703, "bond_order": 0.6, "charge": -0.77, "hydrogen_bonds_accepted": 0, "angle_from_the_leaving_atom": 91}, {"atoms": "Si2–O3", "group": "OH", "length_ang": 1.67, "bond_order": 0.69, "charge": -0.88, "hydrogen_bonds_accepted": 1, "angle_from_the_leaving_atom": 91}, {"atoms": "Si2–O4", "group": "O(Si)", "length_ang": 1.7, "bond_order": 0.67, "charge": -1.04, "hydrogen_bonds_accepted": 0, "angle_from_the_leaving_atom": 82}, {"atoms": "Si2–F7", "group": "F", "length_ang": 1.674, "bond_order": 0.54, "charge": -0.63, "hydrogen_bonds_accepted": 0, "angle_from_the_leaving_atom": 174}], "other_changing_bonds": [{"atoms": "O1–H25", "length_ang": 1.165, "bond_order": 0.45}, {"atoms": "O13–H25", "length_ang": 1.25, "bond_order": 0.38}]}], "net_reaction": {"about": "That bond's reaction with the neutral reagent, between separate molecules in the continuum with no explicit water, each at 1 mol/L but for water, which is pure. Against eight measured equilibria, ωB97M-V's net reactions are 28 kJ/mol (109%) too favourable for the four in which HF replaces a borate's OH, and 6 (47%) off on average for the rest. Against the NBS tables (Wagman et al., J. Phys. Chem. Ref. Data 11, Suppl. 2, 1982), ωB97M-V in SMD hydrates a lone HF 14 kJ/mol (43%) too weakly, and a water 4 kJ/mol (16%) too strongly, which by itself makes the side with HF too high.", "smiles": "F + O[Si]1(O)O[SiH2]O1 >> O[SiH2]O[Si](O)(O)F", "free_energy_at_25_C_kJ_per_mol": {"ωB97M-V": -117.2, "PBE0-D3(BJ)": -114.9, "r²SCAN-D4": -122.8, "LC-ωPBE-D3(BJ)": -114.6, "CCSD(T)": -118.9, "ωB97M-V in C-PCM": -117.9}, "energy_without_thermal_terms_by_ωB97M-V_kJ_per_mol": -151.2}, "other_saddles_or_held_points": {"about": "These are the structures' own B3LYP-D4 energies, with no thermal terms, above the reactants' complex. None is on the paths above.", "list": [{"between": ["the reactants' complex", "the products' complex"], "is_a_saddle": true, "energy_kJ_per_mol": 37.8, "changing_bonds_ang": ["Si–F 2.26", "F–H 1.12", "O–H 1.22", "O–H 1.45", "O–H 1.06"]}]}, "starts_in_the_search": 8617, "doubts": ["Some of these results are doubtful; see the notes after them."], "series": ["Si(OH)₂ in a ring of O and SiH₂, in which what changes is the ring's size", "Si(OH)₂–O in the ring Si(OH)₂O(SiH₂O) with each etchant"], "structures_ang": {"the separate cluster": ["O -1.271 0.825 1.403", "Si -0.154 -0.084 0.666", "O 0.462 -1.103 1.757", "O 0.996 0.753 -0.220", "Si 0.536 -0.027 -1.648", "O -0.622 -0.862 -0.741", "H -1.728 1.535 0.924", "H 0.247 -1.018 2.699", "H -0.051 0.883 -2.644", "H 1.585 -0.902 -2.197"], "the reactants' complex": ["O -2.006 0.241 1.538", "Si -2.288 -0.707 0.266", "O -2.808 0.068 -1.046", "O -3.221 -2.031 0.655", "Si -1.959 -3.111 0.352", "O -1.000 -1.770 -0.041", "F -0.785 1.275 -2.343", "O 3.229 0.676 -0.697", "P 1.833 0.372 -0.089", "O 2.112 0.398 1.439", "O 1.480 -1.089 -0.548", "O 0.756 1.346 -0.494", "O 3.365 1.137 -3.218", "O 0.275 -0.370 3.025", "O -1.054 2.615 1.126", "H -1.719 1.206 1.410", "H -2.165 0.579 -1.592", "H -2.210 -3.995 -0.796", "H -1.495 -3.816 1.557", "H -0.093 1.294 -1.600", "H 3.259 0.861 -1.705", "H 1.356 0.076 2.068", "H 0.538 -1.391 -0.367", "H 2.889 1.948 -3.462", "H 2.938 0.434 -3.733", "H -0.591 -0.222 2.582", "H 0.326 -1.327 3.178", "H -0.680 3.003 1.933", "H -0.282 2.299 0.602"], "saddle 1": ["O -2.017 0.396 1.254", "Si -2.354 -0.607 0.022", "O -3.561 -0.243 -1.007", "O -2.972 -1.994 0.806", "Si -1.714 -2.964 0.317", "O -1.067 -1.615 -0.482", "F -1.275 0.868 -1.269", "O 3.338 0.602 -0.658", "P 1.909 0.325 -0.135", "O 2.108 0.261 1.401", "O 1.477 -1.074 -0.693", "O 0.905 1.384 -0.554", "O 3.672 1.094 -3.143", "O 0.124 -0.347 2.857", "O -0.844 2.782 1.174", "H -1.655 1.322 1.147", "H -3.439 0.529 -1.581", "H -2.101 -4.043 -0.608", "H -0.844 -3.436 1.410", "H -0.251 1.100 -0.968", "H 3.444 0.793 -1.663", "H 1.288 0.000 1.982", "H 0.491 -1.290 -0.641", "H 3.053 1.773 -3.459", "H 3.491 0.315 -3.695", "H -0.702 -0.141 2.359", "H 0.093 -1.302 3.027", "H -0.576 3.008 2.078", "H -0.021 2.506 0.723"], "intermediate 1": ["O 1.807 0.908 0.959", "Si 1.830 -0.394 -0.090", "O 0.393 -1.173 -0.423", "O 3.188 -0.751 -1.043", "Si 2.860 0.255 -2.334", "O 1.503 0.777 -1.565", "F 2.263 -1.439 1.139", "O -1.563 -0.304 -1.799", "P -1.854 1.188 -1.416", "O -0.612 2.040 -1.791", "O -2.939 1.685 -2.456", "O -2.320 1.347 -0.004", "O 0.192 0.872 3.123", "O -1.069 -2.573 1.407", "O -1.861 -0.123 2.026", "H 1.633 1.757 0.526", "H 0.034 -1.785 0.260", "H 2.614 -0.484 -3.589", "H 3.895 1.292 -2.530", "H 0.558 0.304 3.820", "H -1.717 -3.174 1.004", "H 0.320 1.533 -1.742", "H -3.860 1.487 -2.212", "H -1.027 0.277 2.505", "H 0.865 0.875 2.394", "H -0.773 -0.704 -1.278", "H -0.700 -3.057 2.164", "H -2.033 0.429 1.176", "H -1.625 -1.065 1.769"], "saddle 2": ["O 1.886 0.866 0.995", "Si 1.864 -0.427 -0.055", "O 0.411 -1.157 -0.387", "O 3.155 -0.742 -1.091", "Si 2.804 0.288 -2.356", "O 1.489 0.841 -1.538", "F 2.332 -1.498 1.124", "O -1.567 -0.316 -1.795", "P -1.850 1.188 -1.419", "O -0.600 2.020 -1.746", "O -2.919 1.674 -2.486", "O -2.372 1.332 -0.021", "O 0.180 0.887 3.114", "O -1.068 -2.559 1.410", "O -1.879 -0.105 2.010", "H 1.720 1.722 0.572", "H 0.040 -1.775 0.286", "H 2.492 -0.433 -3.607", "H 3.861 1.297 -2.574", "H 0.515 0.330 3.835", "H -1.704 -3.168 1.000", "H 0.409 1.482 -1.693", "H -3.839 1.436 -2.280", "H -1.046 0.297 2.480", "H 0.878 0.866 2.412", "H -0.781 -0.703 -1.277", "H -0.704 -3.037 2.173", "H -2.063 0.443 1.153", "H -1.642 -1.048 1.759"], "the products' complex": ["O 1.743 1.443 0.708", "Si 2.193 -0.088 0.994", "O 0.999 -1.020 1.568", "O 2.852 -0.828 -0.278", "Si 2.829 -1.265 -1.864", "O 1.294 -1.572 -2.362", "F 3.367 0.040 2.085", "O -2.048 -0.430 -0.949", "P -1.350 0.830 -1.539", "O -0.278 0.555 -2.529", "O -2.537 1.720 -2.096", "O -0.793 1.709 -0.360", "O -2.217 1.857 1.798", "O -0.519 -2.355 -0.340", "O -0.718 0.001 3.252", "H 0.874 1.598 0.273", "H 0.337 -0.638 2.226", "H 3.588 -2.522 -1.993", "H 3.422 -0.159 -2.647", "H -3.147 1.614 1.657", "H -1.431 -1.232 -0.691", "H 0.691 -0.783 -2.479", "H -3.026 1.336 -2.845", "H -2.241 2.743 2.197", "H -1.384 1.798 0.463", "H -0.002 -1.996 0.419", "H 0.119 -2.328 -1.085", "H -1.305 0.636 2.781", "H -1.311 -0.664 3.634"], "saddle 3": ["O 1.606 -1.282 1.058", "Si 2.423 -0.091 0.344", "O 2.708 1.238 1.236", "O 2.094 0.138 -1.303", "Si 3.614 -0.452 -1.752", "O 3.935 -0.686 -0.126", "F -1.361 2.437 -2.429", "O -2.304 1.846 -0.007", "P -1.283 0.787 0.564", "O -1.433 -0.536 -0.276", "O -1.887 0.539 1.990", "O 0.131 1.229 0.543", "O -3.753 -1.680 -0.346", "O -0.078 -0.940 3.214", "O -0.200 0.364 -2.707", "H 1.000 -1.121 1.820", "H 1.892 1.723 1.453", "H 3.538 -1.699 -2.532", "H 4.462 0.569 -2.388", "H -0.817 1.549 -2.581", "H -2.052 2.164 -0.915", "H -2.358 -0.961 -0.292", "H -1.278 -0.028 2.556", "H -4.417 -1.141 -0.807", "H -4.112 -1.802 0.549", "H -0.375 -1.798 3.560", "H 0.366 -0.503 3.960", "H 0.676 0.371 -2.237", "H -0.738 -0.231 -2.148"], "saddle 4": ["O 0.992 0.896 0.675", "Si 1.980 -0.291 -0.042", "O 1.282 -1.805 -0.159", "O 3.462 0.124 -0.764", "Si 2.863 0.527 -2.269", "O 1.349 0.158 -1.715", "F 2.703 -0.599 1.436", "O -2.798 -0.024 -0.888", "P -1.883 1.095 -1.502", "O -0.970 0.463 -2.592", "O -2.879 1.968 -2.363", "O -1.121 1.863 -0.473", "O 0.346 0.892 2.999", "O -1.441 -1.850 0.377", "O -1.472 -0.986 3.004", "H 0.213 1.296 0.167", "H 1.533 -2.406 0.559", "H 3.352 -0.354 -3.347", "H 3.058 1.951 -2.611", "H 1.073 0.623 3.586", "H -2.290 -0.744 -0.382", "H 0.015 0.320 -2.269", "H -3.601 2.394 -1.868", "H -0.361 0.169 3.060", "H 0.735 0.893 1.812", "H -0.494 -1.862 0.093", "H -1.777 -2.746 0.219", "H -2.361 -0.641 3.183", "H -1.506 -1.323 2.076"]}, "notes_on_the_results": {"doubts": ["For saddle 3: the surface is so flat that the vibrations don't confirm it as a saddle."]}, "run_times": ["search by a learned potential (OrbMol-v2) plus a model of solvation (29 atoms): 1,003 s on 32 vCPUs (AMD EPYC).", "convergence of saddles, with the descents to their ends, by B3LYP-D4 in C-PCM water, in PySCF, 7 runs (29 atoms): 410 to 1,920 s each on 16 vCPUs (AMD EPYC, Intel Xeon).", "relaxation of the lowest candidates by B3LYP-D4 in C-PCM water, in PySCF, 5 runs (29 atoms): 59 to 670 s each on 16 vCPUs (AMD EPYC, Intel Xeon).", "vibrations by B3LYP-D4 in C-PCM water, in PySCF, 8 runs (29 atoms): 784 to 1,638 s each on 32 vCPUs (AMD EPYC, Intel Xeon).", "def2-TZVPD single points in PySCF, in four functionals in SMD water, and in ωB97M-V also in C-PCM and a vacuum, 13 runs (29 atoms): 756 to 1,370 s each on 8 vCPUs (AMD EPYC, Intel Xeon).", "search by a learned potential (OrbMol-v2) plus a model of solvation, 2 runs (2 to 10 atoms): 11 to 257 s each on 4 vCPUs (AMD EPYC).", "relaxation of the lowest candidates by B3LYP-D4 in C-PCM water, in PySCF, 3 runs (2 to 12 atoms): 12 to 296 s each on 4 vCPUs (AMD EPYC, Intel Xeon).", "vibrations by B3LYP-D4 in C-PCM water, in PySCF, 3 runs (2 to 12 atoms): 7 to 317 s each on 4 vCPUs (AMD EPYC, Intel Xeon).", "search by a learned potential (OrbMol-v2) plus a model of solvation, 3 runs (12 to 19 atoms): 95 to 689 s each on 16 vCPUs (AMD EPYC, Intel Xeon).", "relaxation of the lowest candidates by B3LYP-D4 in C-PCM water, in PySCF, 2 runs (19 atoms): 194 to 320 s each on 8 vCPUs (AMD EPYC, Intel Xeon).", "vibrations by B3LYP-D4 in C-PCM water, in PySCF, 2 runs (19 atoms): 299 to 307 s each on 16 vCPUs (AMD EPYC, Intel Xeon).", "def2-TZVPD single points in PySCF, in four functionals in SMD water, and in ωB97M-V also in C-PCM and a vacuum, 5 runs (2 to 19 atoms): 11 to 429 s each on 4 vCPUs (AMD EPYC)."]}